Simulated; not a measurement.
{"formula": "CrZnAl2", "space_group": "I4/mmm", "property": "electric field gradients and quadrupole couplings", "method": {"name": "r²SCAN", "program": "dft", "known_error": "In our tests on 74 crystals, none a known magnet or with a U, 83 quadrupole couplings lay typically 10% from the measured ones, but small ones can be far off, and in four salts with nearly degenerate d orbitals Fe's Mössbauer splittings were mostly 1.6 to 3 times too large."}, "notes": ["The gradients are for atoms at rest. Vzz is the tensor's principal value of largest size. A coupling is the size of eQVzz/h, for the isotope's tabulated quadrupole moment Q (Stone, IAEA, INDC(NDS)-0833, 2021).", "The gradients are those of the magnetic state, whose order, uneven filling of the orbitals or slight distortion can give a site a gradient or an asymmetry that the structure's symmetry forbids. Where it makes a site's atoms differ, the largest is given. An NQR line leaves out the hyperfine field of that order, which would split it.", "The remaining notes are on the crystal's structure and ground state.", "r²SCAN puts the magnetic metals Cr, Fe and Co too low in energy beside many of their compounds, so one that has been made can seem unstable, most of all where that element is among its competing phases.", "r²SCAN can give a metal moments that are too large, or that the real one lacks, and can choose the wrong order."], "caution": "Some of these results are doubtful; see the notes after them.", "structure": {"cell": {"a": 3.817, "c": 8.021}, "sites": [["Cr", "2a", 0, 0, 0], ["Zn", "2b", 0, 0, 0.5], ["Al", "4d", 0, 0.5, 0.25]], "relaxed_in": "r²SCAN", "starting_structure": "a calculated one from the Alexandria database"}, "values": {"sites": {"Cr": {"Vzz_1e21_V_per_m2": 2.93, "asymmetry": 0.98, "isotope": "53Cr", "quadrupole_coupling_size_MHz": 10.6, "highest_NQR_line_MHz": 6.1}, "Zn": {"Vzz_1e21_V_per_m2": 4.41, "asymmetry": 0.29, "isotope": "67Zn", "quadrupole_coupling_size_MHz": 13.0, "highest_NQR_line_MHz": 3.84}, "Al": {"Vzz_1e21_V_per_m2": -0.48, "asymmetry": 0.12, "Vzz_axis": "at 78° to its shortest bond (to Al)", "isotope": "27Al", "quadrupole_coupling_size_MHz": 1.72, "highest_NQR_line_MHz": 0.513}}}, "ground_state": {"method": "r²SCAN", "program": "dft", "energy_above_hull_meV_per_atom": 64, "magnetic_order": "antiferromagnetic"}, "notes_on_the_results": {"notes": ["By Löwdin's projections, Al's p orbital along the axis of Vzz holds 0.99 electrons, and the two across it 0.80 each on average. These counts move charge from anions to cations, so they compare only between sites with like neighbours, and to about 0.03 electron. In our tests an imbalance of under 0.2 electron followed the gradient poorly.", "At Cr and Zn, a coarser mesh of k-points may change the gradient by up to a quarter, or by 0.04 × 10²¹ V/m² where it is small.", "Where the asymmetry is near 1, Vzz's sign and axis say little.", "The remaining notes are on the crystal's structure and ground state.", "In its magnetic order, a distortion strains the crystal by up to 1.4% and shifts atoms by up to 0.03 Å, which is averaged out in the structure that is given."]}, "run_times": {"this_property": ["r²SCAN single point with electric field gradients, 2 runs (8 atoms, spin-polarised): 33 s (1,728 k-points) and 59 s (3,456 k-points) on 16 vCPUs (Intel Xeon).", "r²SCAN single point (8 atoms, 810 k-points, spin-polarised): 30 s on 16 vCPUs (Intel Xeon).", "Together these used 33 vCPU-minutes."]}}